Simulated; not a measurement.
{"formula": "KNaAl2Br8", "space_group": "R-3", "property": "electric field gradients and quadrupole couplings", "method": {"name": "r²SCAN+rVV10", "program": "dft", "known_error": "In our tests on 74 crystals, 83 quadrupole couplings of various elements lay typically 10% from the measured ones, and within 25% four times in five, though small ones can be far off."}, "notes": ["The gradients are for atoms at rest. Vzz is the tensor's principal value of largest size. A coupling is the size of eQVzz/h, for the isotope's tabulated quadrupole moment Q (Stone, IAEA, INDC(NDS)-0833, 2021). A site's number counts its element's sites in the structure's order.", "The remaining notes are on the crystal's structure and ground state.", "The gap of a halide in r²SCAN+rVV10 is typically 25 to 35% too narrow, by our tests."], "values": {"sites": {"K": {"Vzz_1e21_V_per_m2": -0.26, "asymmetry": 0.0, "isotope": "39K", "quadrupole_coupling_size_MHz": 0.375, "highest_NQR_line_MHz": 0.187}, "Na": {"Vzz_1e21_V_per_m2": -0.086, "asymmetry": 0.0, "isotope": "23Na", "quadrupole_coupling_size_MHz": 0.216, "highest_NQR_line_MHz": 0.108}, "Al": {"Vzz_1e21_V_per_m2": -0.18, "asymmetry": 0.0, "isotope": "27Al", "quadrupole_coupling_size_MHz": 0.639, "highest_NQR_line_MHz": 0.192}, "Br1": {"Vzz_1e21_V_per_m2": 25.8, "asymmetry": 0.0, "Vzz_axis": "along c (towards a neighbouring Al)", "isotope": "79Br", "quadrupole_coupling_size_MHz": 192, "highest_NQR_line_MHz": 96.1}, "Br2": {"Vzz_1e21_V_per_m2": 26.7, "asymmetry": 0.32, "Vzz_axis": "towards a neighbouring Al", "isotope": "79Br", "quadrupole_coupling_size_MHz": 199, "highest_NQR_line_MHz": 101}}}, "structure": {"cell": {"a": 6.728, "c": 28.563}, "sites": [["K", "3a", 0, 0, 0], ["Na", "3b", 0, 0, 0.5], ["Al", "6c", 0, 0, 0.2527], ["Br", "6c", 0, 0, 0.3332], ["Br", "18f", -0.0051, 0.3538, 0.4393]], "relaxed_in": "r²SCAN+rVV10", "starting_structure": "a calculated one from the Alexandria database"}, "ground_state": {"method": "r²SCAN+rVV10", "program": "dft", "energy_above_hull_meV_per_atom": 8, "magnetic_order": "none"}, "notes_on_the_results": {"notes": ["By Löwdin's projections, Br1's p orbital along the axis of Vzz holds 1.64 electrons, and the two across it 1.90 each on average; Br2's p orbital along the axis of Vzz holds 1.64 electrons, and the two across it 1.91 each on average. These counts move charge from anions to cations, so they compare only between sites with like neighbours, and to about 0.03 electron. In our tests such counts followed large changes of a gradient, but not always those of about 10%."]}, "run_times": {"this_property": ["r²SCAN+rVV10 single point with electric field gradients (12 atoms, 108 k-points): 39 s on 4 vCPUs (Intel Xeon).", "r²SCAN+rVV10 single point (12 atoms, 108 k-points): 49 s on 4 vCPUs (Intel Xeon).", "Together these used 5.9 vCPU-minutes."]}}